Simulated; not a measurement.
{"formula": "YPd12Bi3", "space_group": "P4/mmm", "property": "electric field gradients and quadrupole couplings", "method": {"name": "r²SCAN", "program": "our DFT code", "known_error": "In our tests on 74 crystals, 83 quadrupole couplings of various elements lay typically 10% from the measured ones, and within 25% four times in five, though small ones can be far off."}, "notes": ["The gradients are for atoms at rest. Vzz is the tensor's principal value of largest size. A coupling is the size of eQVzz/h, for the isotope's tabulated quadrupole moment Q (Stone, IAEA, INDC(NDS)-0833, 2021, and for Bi arXiv:2503.19488). A site's number counts its element's sites in the structure's order. The gradients are calculated with harder PAW data than usual, which can change the gradients at elements other than Bi by about a tenth.", "Spin–orbit coupling is left out, which can move the gradients at and beside Bi. In our tests it moved some heavy elements' by next to nothing, and Bi's in Bi₂Se₃ by over half."], "caution": "Some of these results are doubtful; see the notes after them.", "values": {"sites": {"Y": {"Vzz_1e21_V_per_m2": 1.48, "asymmetry": 0.0}, "Pd1": {"Vzz_1e21_V_per_m2": -9.36, "asymmetry": 0.0, "isotope": "105Pd", "quadrupole_coupling_size_MHz": 149, "highest_NQR_line_MHz": 44.8}, "Pd2": {"Vzz_1e21_V_per_m2": -7.63, "asymmetry": 0.0, "isotope": "105Pd", "quadrupole_coupling_size_MHz": 122, "highest_NQR_line_MHz": 36.5}, "Pd3": {"Vzz_1e21_V_per_m2": -8.23, "asymmetry": 0.0, "isotope": "105Pd", "quadrupole_coupling_size_MHz": 131, "highest_NQR_line_MHz": 39.4}, "Pd4": {"Vzz_1e21_V_per_m2": -9.27, "asymmetry": 0.17, "isotope": "105Pd", "quadrupole_coupling_size_MHz": 148, "highest_NQR_line_MHz": 44.1}, "Pd5": {"Vzz_1e21_V_per_m2": -8.23, "asymmetry": 0.05, "isotope": "105Pd", "quadrupole_coupling_size_MHz": 131, "highest_NQR_line_MHz": 39.4}, "Bi1": {"Vzz_1e21_V_per_m2": 3.72, "asymmetry": 0.0, "Vzz_axis": "along c", "isotope": "209Bi", "quadrupole_coupling_size_MHz": 37.9, "highest_NQR_line_MHz": 6.32}, "Bi2": {"Vzz_1e21_V_per_m2": 4.88, "asymmetry": 0.0, "Vzz_axis": "along c", "isotope": "209Bi", "quadrupole_coupling_size_MHz": 49.8, "highest_NQR_line_MHz": 8.29}}}, "structure": {"cell": {"a": 4.11, "c": 16.306}, "sites": [["Y", "1a", 0, 0, 0], ["Pd", "1c", 0.5, 0.5, 0], ["Pd", "1d", 0.5, 0.5, 0.5], ["Pd", "2h", 0.5, 0.5, 0.2533], ["Pd", "4i", 0, 0.5, 0.1255], ["Pd", "4i", 0, 0.5, 0.3751], ["Bi", "1b", 0, 0, 0.5], ["Bi", "2g", 0, 0, 0.2483]], "relaxed_in": "r²SCAN", "starting_structure": "a calculated one from the Alexandria database"}, "ground_state": {"method": "r²SCAN", "program": "our DFT code", "energy_above_hull_meV_per_atom": 16, "magnetic_order": "none"}, "notes_on_the_results": {"notes": ["At Bi1, a coarser mesh of k-points changes the gradient by 19%.", "At Bi2, a coarser mesh of k-points changes the gradient by 10%.", "By Löwdin's projections, Bi1's p orbital along the axis of Vzz holds 0.99 electrons, and the two across it 1.01 each on average; Bi2's p orbital along the axis of Vzz holds 1.00 electrons, and the two across it 1.02 each on average. These counts move charge from anions to cations, so they compare only between sites with like neighbours, and to about 0.03 electron. In our tests an imbalance of under 0.2 electron followed the gradient poorly.", "The gradient at Pd1, Pd2, Pd3, Pd4 and Pd5 is what is left of large parts that cancel. In our repeats of gradients over 0.3 × 10²¹ V/m² that passed our other checks, our DFT code's and VASP's sizes differed by over a quarter at 3 of 36 sites of Pd and 12 of 55 of Pt.", "At Y, Pd1, Pd2, Pd3, Pd4 and Pd5, a coarser mesh of k-points may change the gradient by up to a quarter, or by 0.04 × 10²¹ V/m² where it is small."]}, "run_times": {"this_property": ["Our DFT code, r²SCAN single point with electric field gradients (16 atoms, 676 k-points, 800 eV cutoff): 46 s on 16 vCPUs (AMD EPYC).", "Our DFT code, r²SCAN single point with electric field gradients (16 atoms, 324 k-points, 800 eV cutoff): 1.7 min on 4 vCPUs (AMD EPYC).", "Our DFT code, r²SCAN single point (16 atoms, 768 k-points): 30 s on 16 vCPUs (AMD EPYC).", "Together these used 27 vCPU-minutes."]}}